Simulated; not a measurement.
{"formula": "HfAuGa2", "space_group": "P4/mmm", "property": "Bader charges", "method": {"name": "r²SCAN, with Bader's analysis of the density", "program": "our DFT code", "known_error": "In our tests on over 100 crystals, our DFT code's and VASP's mean charges of an element differed by 0.01 e in the median, and by about 0.3 e at most, in perchlorates, where our DFT code's match a calculation with all the electrons."}, "notes": ["A Bader charge is not an oxidation state: in a salt it's usually smaller, and in an alloy it also counts how the atoms share the space.", "Our own script averages the atoms' charges, and gives any maximum of the density on a bond between two like atoms of a non-metal or metalloid to those atoms.", "Electrons between the atoms, as in an electride, count as an atom's unless the density has a maximum there.", "The values leave out spin–orbit coupling."], "structure": {"cell": {"a": 4.163, "c": 3.956}, "sites": [["Hf", "1a", 0, 0, 0], ["Au", "1c", 0.5, 0.5, 0], ["Ga", "2e", 0, 0.5, 0.5]], "relaxed_in": "r²SCAN", "starting_structure": "a calculated one from the Open Quantum Materials Database"}, "values": {"mean_charges_e": {"Hf": 1.52, "Au": -1.18, "Ga": -0.17}, "mean_basin_volumes_Å3": {"Hf": 14.1, "Au": 22.2, "Ga": 16.1}}, "ground_state": {"method": "r²SCAN", "program": "our DFT code", "energy_above_hull_meV_per_atom": 19, "magnetic_order": "none"}, "run_times": {"this_property": ["Our DFT code, r²SCAN single point with Bader charges (4 atoms, 3,168 k-points): 22 s on 4 vCPUs (AMD EPYC)."]}}